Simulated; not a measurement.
{"formula": "AgCuZrSe3", "space_group": "P2_1/m", "property": "Bader charges", "method": {"name": "r²SCAN, with Bader's analysis of the density", "program": "our DFT code", "known_error": "In our tests on over 100 crystals, our DFT code's and VASP's mean charges of an element differed by 0.01 e in the median, and by about 0.3 e at most, in perchlorates, where our DFT code's match a calculation with all the electrons."}, "notes": ["Sites are numbered by element in the order of the structure's list, and are given only where an element's atoms differ by 0.05 e or more.", "A Bader charge is not an oxidation state: in a salt it's usually smaller, and in an alloy it also counts how the atoms share the space.", "Our own script averages the atoms' charges, and gives any maximum of the density on a bond between two like atoms of a non-metal or metalloid to those atoms.", "The remaining notes are on the crystal's structure and ground state.", "r²SCAN puts Cu's and Ag's filled d levels too high, so such a compound's gap is typically 0.6 to 1.1 eV too narrow, and can close."], "structure": {"cell": {"a": 7.7, "b": 3.835, "c": 9.183, "beta": 104.47}, "sites": [["Ag", "2e", 0.1505, 0.25, 0.1634], ["Cu", "2e", 0.4191, 0.25, 0.9057], ["Zr", "2e", 0.8058, 0.25, 0.3268], ["Se", "2e", 0.4192, 0.25, 0.647], ["Se", "2e", 0.751, 0.25, 0.0264], ["Se", "2e", 0.9247, 0.25, 0.6427]], "relaxed_in": "r²SCAN", "starting_structure": "a calculated one from the Open Quantum Materials Database"}, "values": {"mean_charges_e": {"Ag": 0.43, "Cu": 0.32, "Zr": 1.99, "Se": -0.92}, "charges_of_unlike_sites_e": {"Se1": -0.89, "Se2": -0.83, "Se3": -1.03}, "mean_basin_volumes_Å3": {"Ag": 20.9, "Cu": 13.4, "Zr": 13.4, "Se": 27.8}}, "ground_state": {"method": "r²SCAN", "program": "our DFT code", "energy_above_hull_meV_per_atom": 24, "magnetic_order": "none"}, "run_times": {"this_property": ["Our DFT code, r²SCAN single point with Bader charges (12 atoms, 150 k-points): 43 s on 4 vCPUs (AMD EPYC)."]}}